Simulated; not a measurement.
{"series": "recombinative desorption, as the cover of the other sites changes (reaction: CH₃* + H* → CH₄(g); crystal: Ge; face: (001)-2×1; at the two atoms of one dimer (Ge–CH₃ and Sn–H))", "what_changes": "the cover of the other sites", "about": "These values are gathered from the members' own records, and the series may have further members that aren't given here. A pair of members is compared in the methods that have both. The methods disagree on it if two put it in opposite orders, each by more than any stated margin, and it's otherwise too close to tell if one is within that margin. Signs are counted likewise. A percentage is null where the mean size is within the margin. Agreement between methods doesn't show that they're right.", "quantities": [{"quantity": "the barrier from the lowest earlier minimum on the surface to the saddle, in eV", "methods_and_checks": [{"for": ["Cl", "H"], "about": "Plane-wave PAW DFT on slabs in the DFT code, with no zero-point terms. A learned potential proposed the structures, r²SCAN+rVV10 converged them, and any other method is a single point on those. This sort of step missed our check against measurements. Against 6 measured barriers to the desorption of H₂ from Si, Ge and diamond, and of HCl and HBr from Ge, with zero-point terms added and the lowest of our mechanisms for each, r²SCAN+rVV10 was off by 0.33 eV on average (15% of their mean size), and too high in 4. On the same structures the error was 0.34 eV (15%) in HSE06-D3(BJ), 0.43 eV (19%) in rev-vdW-DF2, 0.49 eV (21%) in RPBE. Of 8 differences over 0.3 eV between those cases, r²SCAN+rVV10 had the right sign in 8, and was off by 0.63 eV (39%) on average. Most of the references rest on desorption peaks with an assumed prefactor, and are uncertain by about 15%. The largest misses, on diamond, are each for one mechanism. RPBE has no dispersion term, so can put a state that dispersion binds, as it does a large adsorbed molecule, far too high. The methods' agreement is therefore also counted without it. A value “on a cluster” is a hybrid's on the slab, corrected to the named method on a cluster that is cut from it, and so isn't independent of that hybrid's."}, {"for": ["none"], "about": "Plane-wave PAW DFT on slabs in the DFT code, with no zero-point terms. A learned potential proposed the structures, r²SCAN+rVV10 converged them, and any other method is a single point on those. This sort of step missed our check against measurements. Against 6 measured barriers to the desorption of H₂ from Si, Ge and diamond, and of HCl and HBr from Ge, with zero-point terms added and the lowest of our mechanisms for each, r²SCAN+rVV10 was off by 0.33 eV on average (15% of their mean size), and too high in 4. On the same structures the error was 0.34 eV (15%) in HSE06-D3(BJ), 0.43 eV (19%) in rev-vdW-DF2, 0.49 eV (21%) in RPBE. Of 8 differences over 0.3 eV between those cases, r²SCAN+rVV10 had the right sign in 8, and was off by 0.63 eV (39%) on average. Most of the references rest on desorption peaks with an assumed prefactor, and are uncertain by about 15%. The largest misses, on diamond, are each for one mechanism. RPBE has no dispersion term, so can put a state that dispersion binds, as it does a large adsorbed molecule, far too high. The methods' agreement is therefore also counted without it."}], "members": [{"member": "Cl", "note": "Its own record lists a doubt.", "r²SCAN+rVV10": 1.92, "HSE06-D3(BJ)": 1.94, "rev-vdW-DF2": 1.65, "RPBE": 1.75, "ωB97M-V on a cluster": 2.17}, {"member": "H", "note": "Its own record lists a doubt.", "r²SCAN+rVV10": 2.05, "HSE06-D3(BJ)": 2.1, "rev-vdW-DF2": 1.77, "RPBE": 1.82, "ωB97M-V on a cluster": 2.35}, {"member": "none", "note": "Its own record lists a doubt.", "r²SCAN+rVV10": 1.81, "HSE06-D3(BJ)": 1.84, "rev-vdW-DF2": 1.55, "RPBE": 1.59}], "agreement": {"margin": 0.03, "all methods but RPBE and ωB97M-V on a cluster": {"on_each_member's_sign": {"agree": 3, "disagree": 0}, "on_each_pair's_order": {"agree": 3, "disagree": 0}}, "all methods": {"on_each_member's_sign": {"agree": 3, "disagree": 0}, "on_each_pair's_order": {"agree": 3, "disagree": 0}}, "HSE06-D3(BJ) against r²SCAN+rVV10": {"on_each_member's_sign": {"agree": 3, "disagree": 0}, "on_each_pair's_order": {"agree": 3, "disagree": 0}, "mean_difference": 0.0333, "mean_absolute_difference_as_percent_of_the_mean_size": 1.7, "mean_absolute_difference_in_changes_between_members_as_percent_of_their_mean_size": 12.5}, "rev-vdW-DF2 against r²SCAN+rVV10": {"on_each_member's_sign": {"agree": 3, "disagree": 0}, "on_each_pair's_order": {"agree": 3, "disagree": 0}, "mean_difference": -0.27, "mean_absolute_difference_as_percent_of_the_mean_size": 14.0, "mean_absolute_difference_in_changes_between_members_as_percent_of_their_mean_size": 8.3}, "RPBE against r²SCAN+rVV10": {"on_each_member's_sign": {"agree": 3, "disagree": 0}, "on_each_pair's_order": {"agree": 3, "disagree": 0}, "mean_difference": -0.207, "mean_absolute_difference_as_percent_of_the_mean_size": 10.7, "mean_absolute_difference_in_changes_between_members_as_percent_of_their_mean_size": 25.0}, "ωB97M-V on a cluster against r²SCAN+rVV10": {"on_each_member's_sign": {"agree": 2, "disagree": 0}, "on_each_pair's_order": {"agree": 1, "disagree": 0}, "mean_difference": 0.275, "mean_absolute_difference_as_percent_of_the_mean_size": 13.9, "mean_absolute_difference_in_changes_between_members_as_percent_of_their_mean_size": 38.5}}}, {"quantity": "the largest rise on the whole way from the reactants to the products, any desorption included, in eV", "methods_and_checks": [{"for": ["Cl", "H"], "about": "Plane-wave PAW DFT on slabs in the DFT code, with no zero-point terms. A learned potential proposed the structures, r²SCAN+rVV10 converged them, and any other method is a single point on those. This sort of step missed our check against measurements. Against 6 measured barriers to the desorption of H₂ from Si, Ge and diamond, and of HCl and HBr from Ge, with zero-point terms added and the lowest of our mechanisms for each, r²SCAN+rVV10 was off by 0.33 eV on average (15% of their mean size), and too high in 4. On the same structures the error was 0.34 eV (15%) in HSE06-D3(BJ), 0.43 eV (19%) in rev-vdW-DF2, 0.49 eV (21%) in RPBE. Of 8 differences over 0.3 eV between those cases, r²SCAN+rVV10 had the right sign in 8, and was off by 0.63 eV (39%) on average. Most of the references rest on desorption peaks with an assumed prefactor, and are uncertain by about 15%. The largest misses, on diamond, are each for one mechanism. RPBE has no dispersion term, so can put a state that dispersion binds, as it does a large adsorbed molecule, far too high. The methods' agreement is therefore also counted without it. A value “on a cluster” is a hybrid's on the slab, corrected to the named method on a cluster that is cut from it, and so isn't independent of that hybrid's."}, {"for": ["none"], "about": "Plane-wave PAW DFT on slabs in the DFT code, with no zero-point terms. A learned potential proposed the structures, r²SCAN+rVV10 converged them, and any other method is a single point on those. This sort of step missed our check against measurements. Against 6 measured barriers to the desorption of H₂ from Si, Ge and diamond, and of HCl and HBr from Ge, with zero-point terms added and the lowest of our mechanisms for each, r²SCAN+rVV10 was off by 0.33 eV on average (15% of their mean size), and too high in 4. On the same structures the error was 0.34 eV (15%) in HSE06-D3(BJ), 0.43 eV (19%) in rev-vdW-DF2, 0.49 eV (21%) in RPBE. Of 8 differences over 0.3 eV between those cases, r²SCAN+rVV10 had the right sign in 8, and was off by 0.63 eV (39%) on average. Most of the references rest on desorption peaks with an assumed prefactor, and are uncertain by about 15%. The largest misses, on diamond, are each for one mechanism. RPBE has no dispersion term, so can put a state that dispersion binds, as it does a large adsorbed molecule, far too high. The methods' agreement is therefore also counted without it."}], "members": [{"member": "Cl", "note": "Its own record lists a doubt.", "r²SCAN+rVV10": 1.92, "HSE06-D3(BJ)": 1.94, "rev-vdW-DF2": 1.65, "RPBE": 1.75, "ωB97M-V on a cluster": 2.17}, {"member": "H", "note": "Its own record lists a doubt.", "r²SCAN+rVV10": 2.05, "HSE06-D3(BJ)": 2.1, "rev-vdW-DF2": 1.77, "RPBE": 1.82, "ωB97M-V on a cluster": 2.35}, {"member": "none", "note": "Its own record lists a doubt.", "r²SCAN+rVV10": 1.81, "HSE06-D3(BJ)": 1.84, "rev-vdW-DF2": 1.55, "RPBE": 1.59}], "agreement": {"margin": 0.03, "all methods but RPBE and ωB97M-V on a cluster": {"on_each_member's_sign": {"agree": 3, "disagree": 0}, "on_each_pair's_order": {"agree": 3, "disagree": 0}}, "all methods": {"on_each_member's_sign": {"agree": 3, "disagree": 0}, "on_each_pair's_order": {"agree": 3, "disagree": 0}}, "HSE06-D3(BJ) against r²SCAN+rVV10": {"on_each_member's_sign": {"agree": 3, "disagree": 0}, "on_each_pair's_order": {"agree": 3, "disagree": 0}, "mean_difference": 0.0333, "mean_absolute_difference_as_percent_of_the_mean_size": 1.7, "mean_absolute_difference_in_changes_between_members_as_percent_of_their_mean_size": 12.5}, "rev-vdW-DF2 against r²SCAN+rVV10": {"on_each_member's_sign": {"agree": 3, "disagree": 0}, "on_each_pair's_order": {"agree": 3, "disagree": 0}, "mean_difference": -0.27, "mean_absolute_difference_as_percent_of_the_mean_size": 14.0, "mean_absolute_difference_in_changes_between_members_as_percent_of_their_mean_size": 8.3}, "RPBE against r²SCAN+rVV10": {"on_each_member's_sign": {"agree": 3, "disagree": 0}, "on_each_pair's_order": {"agree": 3, "disagree": 0}, "mean_difference": -0.207, "mean_absolute_difference_as_percent_of_the_mean_size": 10.7, "mean_absolute_difference_in_changes_between_members_as_percent_of_their_mean_size": 25.0}, "ωB97M-V on a cluster against r²SCAN+rVV10": {"on_each_member's_sign": {"agree": 2, "disagree": 0}, "on_each_pair's_order": {"agree": 1, "disagree": 0}, "mean_difference": 0.275, "mean_absolute_difference_as_percent_of_the_mean_size": 13.9, "mean_absolute_difference_in_changes_between_members_as_percent_of_their_mean_size": 38.5}}}, {"quantity": "the reaction energy, in eV", "methods_and_checks": [{"for": ["Cl", "H"], "about": "Plane-wave PAW DFT on slabs in the DFT code, with no zero-point terms. A learned potential proposed the structures, r²SCAN+rVV10 converged them, and any other method is a single point on those. This sort of step missed our check against measurements. Against 6 measured barriers to the desorption of H₂ from Si, Ge and diamond, and of HCl and HBr from Ge, with zero-point terms added and the lowest of our mechanisms for each, r²SCAN+rVV10 was off by 0.33 eV on average (15% of their mean size), and too high in 4. On the same structures the error was 0.34 eV (15%) in HSE06-D3(BJ), 0.43 eV (19%) in rev-vdW-DF2, 0.49 eV (21%) in RPBE. Of 8 differences over 0.3 eV between those cases, r²SCAN+rVV10 had the right sign in 8, and was off by 0.63 eV (39%) on average. Most of the references rest on desorption peaks with an assumed prefactor, and are uncertain by about 15%. The largest misses, on diamond, are each for one mechanism. RPBE has no dispersion term, so can put a state that dispersion binds, as it does a large adsorbed molecule, far too high. The methods' agreement is therefore also counted without it. A value “on a cluster” is a hybrid's on the slab, corrected to the named method on a cluster that is cut from it, and so isn't independent of that hybrid's."}, {"for": ["none"], "about": "Plane-wave PAW DFT on slabs in the DFT code, with no zero-point terms. A learned potential proposed the structures, r²SCAN+rVV10 converged them, and any other method is a single point on those. This sort of step missed our check against measurements. Against 6 measured barriers to the desorption of H₂ from Si, Ge and diamond, and of HCl and HBr from Ge, with zero-point terms added and the lowest of our mechanisms for each, r²SCAN+rVV10 was off by 0.33 eV on average (15% of their mean size), and too high in 4. On the same structures the error was 0.34 eV (15%) in HSE06-D3(BJ), 0.43 eV (19%) in rev-vdW-DF2, 0.49 eV (21%) in RPBE. Of 8 differences over 0.3 eV between those cases, r²SCAN+rVV10 had the right sign in 8, and was off by 0.63 eV (39%) on average. Most of the references rest on desorption peaks with an assumed prefactor, and are uncertain by about 15%. The largest misses, on diamond, are each for one mechanism. RPBE has no dispersion term, so can put a state that dispersion binds, as it does a large adsorbed molecule, far too high. The methods' agreement is therefore also counted without it."}], "members": [{"member": "Cl", "note": "Its own record lists a doubt.", "r²SCAN+rVV10": 0.72, "HSE06-D3(BJ)": 0.7, "rev-vdW-DF2": 0.3, "RPBE": -0.08, "ωB97M-V on a cluster": 0.83}, {"member": "H", "note": "Its own record lists a doubt.", "r²SCAN+rVV10": 0.67, "HSE06-D3(BJ)": 0.68, "rev-vdW-DF2": 0.3, "RPBE": -0.01, "ωB97M-V on a cluster": 0.82}, {"member": "none", "note": "Its own record lists a doubt.", "r²SCAN+rVV10": 0.51, "HSE06-D3(BJ)": 0.49, "rev-vdW-DF2": 0.15, "RPBE": -0.18}], "agreement": {"margin": 0.03, "all methods but RPBE and ωB97M-V on a cluster": {"on_each_member's_sign": {"agree": 3, "disagree": 0}, "on_each_pair's_order": {"agree": 2, "disagree": 0, "too_close_to_tell": 1}}, "all methods": {"on_each_member's_sign": {"agree": 0, "disagree": 2, "too_close_to_tell": 1}, "on_each_pair's_order": {"agree": 2, "disagree": 1}}, "HSE06-D3(BJ) against r²SCAN+rVV10": {"on_each_member's_sign": {"agree": 3, "disagree": 0}, "on_each_pair's_order": {"agree": 2, "disagree": 0, "too_close_to_tell": 1}, "mean_difference": -0.01, "mean_absolute_difference_as_percent_of_the_mean_size": 2.6, "mean_absolute_difference_in_changes_between_members_as_percent_of_their_mean_size": 14.3}, "rev-vdW-DF2 against r²SCAN+rVV10": {"on_each_member's_sign": {"agree": 3, "disagree": 0}, "on_each_pair's_order": {"agree": 2, "disagree": 0, "too_close_to_tell": 1}, "mean_difference": -0.383, "mean_absolute_difference_as_percent_of_the_mean_size": 60.5, "mean_absolute_difference_in_changes_between_members_as_percent_of_their_mean_size": 28.6}, "RPBE against r²SCAN+rVV10": {"on_each_member's_sign": {"agree": 0, "disagree": 2, "too_close_to_tell": 1}, "on_each_pair's_order": {"agree": 2, "disagree": 1}, "mean_difference": -0.723, "mean_absolute_difference_as_percent_of_the_mean_size": 114.2, "mean_absolute_difference_in_changes_between_members_as_percent_of_their_mean_size": 57.1}, "ωB97M-V on a cluster against r²SCAN+rVV10": {"on_each_member's_sign": {"agree": 2, "disagree": 0}, "on_each_pair's_order": {"agree": 0, "disagree": 0, "too_close_to_tell": 1}, "mean_difference": 0.13, "mean_absolute_difference_as_percent_of_the_mean_size": 18.7, "mean_absolute_difference_in_changes_between_members_as_percent_of_their_mean_size": 80.0}}}]}